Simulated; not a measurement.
{"formula": "LiGaSe2", "space_group": "Pna2_1", "property": "an insulator's quasiparticle gap, with spin–orbit coupling", "method": {"name": "G₀W₀ with spin–orbit coupling, starting from the crystal as relaxed in r²SCAN", "program": "dft", "run_in": "G₀W₀ with spin–orbit coupling", "as_run": ["G₀W₀ from r²SCAN, by the DFT code, on the structure that r²SCAN relaxed in the DFT code, with the screening's full dependence on frequency and without phonons. Each band edge is then moved as spin–orbit coupling moves it in r²SCAN."], "by_quantity": ["band gap, least direct gap: G₀W₀ from r²SCAN, plus r²SCAN's shift by spin–orbit coupling"], "in_general": "One step of many-body perturbation theory corrects the band edges, usually r²SCAN's. With elements beyond Ni, each then moves as spin–orbit coupling moves it in r²SCAN. Excitons and phonons are left out. On 23 heavy-atom crystals it missed measured gaps by 0.2 eV on average and 0.9 at worst, mostly too wide. Beyond those, CsF's was 0.8 too narrow. Copper's filled d levels make gaps about 1 eV too narrow, probably partly because our basis is incomplete. The DFT code calculates the quasiparticle levels, and r²SCAN's with and without the coupling. Our own scripts extrapolate the first in plane waves and k-points, interpolate them onto the crystal's denser bands, and add the coupling's effect.", "caveats": ["No parameter was fitted to measurement, but r²SCAN is G₀W₀'s usual start here because it came nearest to measured gaps in tests, which may have included this crystal."]}, "notes": ["G₀W₀ from r²SCAN, by the DFT code, on the structure that r²SCAN relaxed in the DFT code, with the screening's full dependence on frequency and without phonons. Each band edge is then moved as spin–orbit coupling moves it in r²SCAN."], "structure": {"cell": {"a": 6.878, "b": 8.278, "c": 6.591}, "sites": [["Li", "4a", 0.0875, 0.1218, 0], ["Ga", "4a", 0.0729, 0.626, 0.0032], ["Se", "4a", 0.0662, 0.6184, 0.3704], ["Se", "4a", 0.0937, 0.1346, 0.3871]], "relaxed_in": "r²SCAN", "starting_structure": "a measured one from the Crystallography Open Database"}, "values": {"band_gap_by_G₀W₀_plus_r²SCAN's_shift_by_spin–orbit_coupling_in_eV": 3.68, "least_direct_gap_by_G₀W₀_plus_r²SCAN's_shift_by_spin–orbit_coupling_in_eV": 3.68, "excess_of_the_least_direct_gap_over_the_band_gap_by_G₀W₀_plus_r²SCAN's_shift_by_spin–orbit_coupling_in_eV": 0}, "notes_on_the_results": {"notes": ["Band gap in G₀W₀, with spin–orbit coupling: 3.68 eV, direct, at Γ. Without the coupling the band gap is 3.78 eV. The steps and the error that follow are of that gap.", "In r²SCAN, G₀W₀'s two edge states lie 2.73 eV apart. With bare exact exchange in place of r²SCAN's exchange and correlation they would lie 8.9 eV apart, so screening takes back 5.1 eV. The quasiparticles' weights Z are 0.78 at the top and 0.80 at the bottom.", "Convergence: 16 k-points, with the screening and the empty bands cut off at 100 eV, give an unconverged 3.77 eV. Extrapolating the mesh, from 8 and 16 points, changes that by +0.01 eV. Extrapolating the basis, by runs with harder PAW files and cutoffs of up to 260 eV on a coarser mesh, and by a remainder that is fitted to higher cutoffs in small cells, changes it by 0.00 eV. The numerical error is about ±0.06 eV, mostly from the basis."], "on_the_method": {"caveats": ["The numerical error is about ±0.06 eV, mostly from the basis."], "uncertainty_of_the_calculation": {"band gap": "0.06 eV"}}}, "run_times": {"this_calculation": ["G₀W₀@r²SCAN quasiparticle energies with their ground state, 3 runs (16 atoms): from 26 s (2 k-points, 948 bands, 100 eV screening cutoff) to 84 s (8 k-points, 948 bands, 100 eV screening cutoff) on 4 vCPUs (AMD EPYC), summing to 2.8 min.", "G₀W₀@r²SCAN quasiparticle energies with their ground state, 2 runs (16 atoms): 20 s (2 k-points, 1,918 bands, 165 eV screening cutoff) and 60 s (16 k-points, 948 bands, 100 eV screening cutoff) on 16 vCPUs (AMD EPYC).", "G₀W₀@r²SCAN quasiparticle energies with their ground state (16 atoms, 2 k-points, 3,685 bands, 260 eV screening cutoff): 76 s on 60 vCPUs (AMD EPYC).", "r²SCAN single point with band energies (16 atoms, 36 k-points, bands at 2 k-points): 25 s on 4 vCPUs (AMD EPYC).", "r²SCAN+SOC single point with band energies (16 atoms, 36 k-points, with a search for the band edges over many further k-points): 39 s on 16 vCPUs (AMD EPYC).", "Together these used 2.0 vCPU-hours."]}}